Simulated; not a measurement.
{"property": "hyperfine couplings of a paramagnetic defect, as ESR and ENDOR would see them", "host": "4H-SiC", "formula": "SiC", "defect": "a vacancy of Si next to an interstitial F", "symbol": "v_Si–F_i", "charge": 0, "spin_S": "3/2", "lies_on": "the hexagonal site of Si", "method": "Every coupling is calculated by DFT, and not measured, in the plane-wave PAW program VASP 6.6.1 (a patched build), with the tensors as in Szász, Hornos, Marsman and Gali (Phys. Rev. B 88, 075202). Each is under its method's name: the screened hybrid HSE06; DD-PBE0, an unscreened hybrid with a share of 1/ε∞ = 0.151 of exact exchange (with ε∞ from r²SCAN in our DFT code); the meta-GGA r²SCAN; or the GGA PBEsol. With less exact exchange a trapped carrier tends to spread further. The cell has 160 sites, on r²SCAN's lattice from our DFT code, with the Γ point alone, a cutoff of 400 eV and the PAW files C, F and Si_GW. The starting structure and the spin came from an earlier search over sites, shapes and spins, in r²SCAN and HSE06 in our DFT code. HSE06 relaxed it at that spin, aiming at forces under 0.05 eV/Å. Each method was then made self-consistent at that one structure and spin, from HSE06's orbitals. To show the one k-point's error, which is probably smaller in the hybrids, PBEsol was also run on a 2×2×2 Monkhorst–Pack mesh. The contact term includes VASP's perturbative term for the core's polarisation at C and F, which VASP finds with a GGA's potential in every method. It leaves out the frozen core's polarisation at Si. The calculation is scalar-relativistic, with no spin–orbit coupling, and so has no g shift and no orbital term. It has no vibrations either. Nuclear spins, moments and abundances are from EasySpin's table, after Stone (IAEA INDC(NDS)-0658 and 0650).", "lab_check": "For nuclei other than transition-metal guests' own, the method passed its check against 73 measured couplings of 45 centres: HSE06's median error in a coupling's size was 7%, with 65 within 30%. DD-PBE0's was 7%, r²SCAN's 10% and PBEsol's 19%. HSE06's median error in 16 measured quadrupole couplings' sizes was 8%, and 58 of 71 centres had the point group of their source's model. Signs weren't checked, and many of the measured values were read from abstracts or from others' tables. Another 8 measured centres have no finished calculation.", "known_error": "In tests in HSE06 on a few centres, the largest coupling of the atom with the most spin changed by up to 7% in a cell twice as large (5 centres, in SiC, AlN, Si₃N₄ and HfO₂), by up to 3% with a higher cutoff and finer grids (9 centres), and by under 1% when relaxed further (10). In the first two of those tests, weaker couplings changed by up to 11% and 6%. All of those were at the Γ point. For five more centres in smaller cells of InGaZnO₄, In₂O₃ and ZnO, three of them at a mean-value point, the higher cutoff and finer grids changed none by over 4%. In narrower gaps the spin reaches further, and the errors are larger: for Se⁺ in Si, in PBEsol, 512 sites on a mesh changed the nearest Si's coupling by about 20%, and a weaker one by over a factor of two. Each PAW file was tested on a few small radicals or free ions, against all-electron X2C in PySCF in the same functional, with the coupling's operator by our own code. Each isotope below has VASP's error in a for the worst test with s-like spin, and for the worst with pure p or d spin, whose a comes from polarisation alone, where there was such a test. Those errors are percentages of the all-electron HSE06 value, and a positive one lies on the side away from zero. With p or d spin, much of r²SCAN's and PBEsol's difference from HSE06 in a is this error in the core's treatment, so b and the atoms' spins compare the functionals more fairly. The field gradients weren't tested in that way. Quadrupole couplings of B, Zn, Ga, Ge and In may be somewhat off. Searching 61 defects again, with three times the random moves, found a lower state at 7 of their 183 stable charges (4%).", "definitions": "Couplings are for H = S·A·I, with the state's whole spin S, and include the sign of the isotope's magnetic moment. The isotropic part a is the contact term. The axial part b is half of the dipolar principal value of largest size, so an axial tensor has a + 2b along its axis and a − b across it. At g = 2, 28.0 MHz splits a line by 1 mT. Vzz is the electric field gradient's principal value of largest size, and η is |Vxx − Vyy|/|Vzz|. In the methods other than HSE06, b and Vzz are from the principal values whose axes lie nearest to HSE06's. An atom's spin is the net spin, in electrons, of all the space that is nearer to it than to any other atom, so a vacancy's is shared among its neighbours. The parts by angular momentum are those within its PAW sphere, which misses much of a diffuse orbital and can take in some of a neighbour's. Places are in Å from the defect's middle. They and the axes are in the Cartesian frame of the primitive cell below. A small v is a vacancy.", "notes": ["The search's lowest state has opposed spins, whose couplings one determinant can't give, so the state with those spins parallel is given by our choice.", "Another state, with Sz = 1/2, was relaxed too, and in HSE06 lies 0.13 eV below this one, so this isn't HSE06's ground state. That one has opposed spins, and so is a mixture of spin states, whose own energies usually lie further apart."], "structure_in_HSE06": {"in_words": "One F lies 0.62 Å from a 4-fold site of Si, with 1 C at 1.44 Å.", "atoms_as_element_x_y_z_spin": ["F 0.00 0.00 0.00 0.13", "C 0.01 -1.36 -0.48 0.01", "C -1.77 1.62 -0.51 0.74", "C 1.79 1.62 -0.51 0.74", "C 0.01 0.59 2.41 0.74"]}, "spin_on_all_atoms_by_element": {"HSE06": {"C": 2.69, "F": 0.13, "Si": 0.18}, "DD-PBE0": {"C": 2.67, "F": 0.13, "Si": 0.2}, "r²SCAN": {"C": 2.72, "F": 0.13, "Si": 0.15}, "PBEsol": {"C": 2.6, "F": 0.14, "Si": 0.26}, "PBEsol on the mesh": {"C": 2.6, "F": 0.14, "Si": 0.26}}, "isotopes": {"¹⁹F": {"I": "1/2", "γ/2π_MHz/T": 40.078, "natural_abundance_percent": 100.0, "tests_on_radicals": {"with s-like spin": {"all_electron_a_in_HSE06_MHz": 999, "VASP's_error_percent": {"HSE06": -1, "r²SCAN": 7, "PBEsol": 0}}, "with pure p spin": {"all_electron_a_in_HSE06_MHz": 153, "VASP's_error_percent": {"HSE06": 32, "r²SCAN": 205, "PBEsol": 59}}, "VASP's_error_in_b_in_HSE06_percent": 1}}, "¹³C": {"I": "1/2", "γ/2π_MHz/T": 10.708, "natural_abundance_percent": 1.07, "tests_on_radicals": {"with s-like spin": {"all_electron_a_in_HSE06_MHz": 288, "VASP's_error_percent": {"HSE06": 1, "r²SCAN": 9, "PBEsol": 5}}, "with pure p spin": {"all_electron_a_in_HSE06_MHz": 83.2, "VASP's_error_percent": {"HSE06": 5, "r²SCAN": 40, "PBEsol": 19}}, "VASP's_error_in_b_in_HSE06_percent": 3}}, "²⁹Si": {"I": "1/2", "γ/2π_MHz/T": -8.465, "natural_abundance_percent": 4.6832, "tests_on_radicals": {"with s-like spin": {"all_electron_a_in_HSE06_MHz": -416, "VASP's_error_percent": {"HSE06": 1, "r²SCAN": -5, "PBEsol": 2}}, "with pure p spin": {"all_electron_a_in_HSE06_MHz": -145, "VASP's_error_percent": {"HSE06": 3, "r²SCAN": -15, "PBEsol": 8}}, "VASP's_error_in_b_in_HSE06_percent": -1}}}, "about_the_shells": "No symmetry was imposed on the runs. The approximate point group has those of the crystal's operations that keep the nearby atoms within 0.07 Å (0.2 Å in a flexible network, if its bonds match), and the main spins and their couplings within 15%, in HSE06 or on a mesh if one was run. Spins and tensors are averaged over it, since the supercell and its k-point often have less symmetry than the defect. Where they split like nuclei by more than that, the group found is too low. A shell is the nuclei of one element that lie about as far from the defect's middle and whose principal values match within about 5% of the largest, by symmetry or by chance. Its values are their mean, and its place, neighbours and axis are those of one of them. Only the defect's own atoms, those with the most spin and the most strongly coupled are given, and none that lies nearly as close to the defect's image in the next cell. The values are for one frozen structure, whose spin can be gathered on fewer atoms than ESR finds. A real centre that hops or tunnels between like distortions shows their average, and one on another of the host's sites may differ.", "approximate_point_group": "Cs", "shells": [{"nucleus": "¹⁹F", "count": 1, "role": "the defect's own", "place_Å": "0.00 0.00 0.00", "from_the_nearest_atom_with_the_most_spin_Å": 2.45, "neighbours": "1 C at 1.44 Å", "spin_on_each_atom": {"HSE06": 0.13, "DD-PBE0": 0.132, "r²SCAN": 0.132, "PBEsol": 0.143, "PBEsol on the mesh": 0.145}, "spin_in_its_sphere_in_HSE06": {"s": 0.011, "p": 0.06}, "isotropic_a_MHz": {"HSE06": 359, "DD-PBE0": 356, "r²SCAN": 381, "PBEsol": 351, "PBEsol on the mesh": 340}, "core's_part_of_a_in_HSE06_MHz": -26.6, "axial_b_MHz": {"HSE06": -17.3, "DD-PBE0": -18.6, "r²SCAN": -19.2, "PBEsol": -21.6, "PBEsol on the mesh": -21.7}, "principal_values_in_HSE06_MHz": [379, 372, 324], "axis_of_b_in_HSE06": "0.00 0.96 0.28"}, {"nucleus": "¹³C", "count": 3, "role": "the one with the most spin in HSE06", "place_Å": "0.01 0.59 2.41", "neighbours": "3 Si at 1.83 to 1.84 Å", "spin_on_each_atom": {"HSE06": 0.741, "DD-PBE0": 0.723, "r²SCAN": 0.737, "PBEsol": 0.67, "PBEsol on the mesh": 0.669}, "spin_in_its_sphere_in_HSE06": {"s": 0.028, "p": 0.375}, "isotropic_a_MHz": {"HSE06": 34.8, "DD-PBE0": 32.2, "r²SCAN": 52.6, "PBEsol": 28.3, "PBEsol on the mesh": 28.5}, "core's_part_of_a_in_HSE06_MHz": -25.4, "axial_b_MHz": {"HSE06": 22.2, "DD-PBE0": 21.9, "r²SCAN": 22.6, "PBEsol": 20.1, "PBEsol on the mesh": 20.1}, "principal_values_in_HSE06_MHz": [79.2, 12.7, 12.5], "axis_of_b_in_HSE06": "0.00 0.03 1.00"}, {"nucleus": "²⁹Si", "count": 4, "place_Å": "-1.55 1.49 2.75", "from_the_nearest_atom_with_the_most_spin_Å": 1.83, "neighbours": "4 C at 1.83 to 1.90 Å", "spin_on_each_atom": {"HSE06": 0.013, "DD-PBE0": 0.015, "r²SCAN": 0.009, "PBEsol": 0.018, "PBEsol on the mesh": 0.018}, "spin_in_its_sphere_in_HSE06": {"s": -0.004, "p": -0.009, "d": 0.013}, "isotropic_a_MHz": {"HSE06": 11.8, "DD-PBE0": 10.8, "r²SCAN": 11.9, "PBEsol": 9.06, "PBEsol on the mesh": 9.17}, "axial_b_MHz": {"HSE06": 0.17, "DD-PBE0": 0.13, "r²SCAN": 0.15, "PBEsol": 0.01, "PBEsol on the mesh": 0.01}, "principal_values_in_HSE06_MHz": [12.1, 11.7, 11.5], "axis_of_b_in_HSE06": "-0.44 0.46 0.77"}, {"nucleus": "²⁹Si", "count": 5, "place_Å": "-3.10 0.58 0.22", "from_the_nearest_atom_with_the_most_spin_Å": 1.84, "neighbours": "4 C at 1.84 to 1.89 Å", "spin_on_each_atom": {"HSE06": 0.009, "DD-PBE0": 0.011, "r²SCAN": 0.006, "PBEsol": 0.014, "PBEsol on the mesh": 0.013}, "spin_in_its_sphere_in_HSE06": {"s": -0.004, "p": -0.009, "d": 0.012}, "isotropic_a_MHz": {"HSE06": 11.4, "DD-PBE0": 10.5, "r²SCAN": 11.6, "PBEsol": 8.76, "PBEsol on the mesh": 8.67}, "axial_b_MHz": {"HSE06": 0.15, "DD-PBE0": 0.12, "r²SCAN": 0.14, "PBEsol": 0.08, "PBEsol on the mesh": 0.08}, "principal_values_in_HSE06_MHz": [11.7, 11.3, 11.2], "axis_of_b_in_HSE06": "0.95 -0.20 -0.25"}, {"nucleus": "¹³C", "count": 2, "place_Å": "3.10 4.16 -0.41", "from_the_nearest_atom_with_the_most_spin_Å": 2.86, "neighbours": "4 Si at 1.87 to 1.89 Å", "spin_on_each_atom": {"HSE06": 0.041, "DD-PBE0": 0.043, "r²SCAN": 0.043, "PBEsol": 0.048, "PBEsol on the mesh": 0.05}, "spin_in_its_sphere_in_HSE06": {"s": 0.004, "p": 0.021}, "isotropic_a_MHz": {"HSE06": 7.79, "DD-PBE0": 7.53, "r²SCAN": 8.66, "PBEsol": 7.03, "PBEsol on the mesh": 6.86}, "core's_part_of_a_in_HSE06_MHz": -1.34, "axial_b_MHz": {"HSE06": 1.49, "DD-PBE0": 1.54, "r²SCAN": 1.59, "PBEsol": 1.66, "PBEsol on the mesh": 1.76}, "principal_values_in_HSE06_MHz": [10.8, 6.32, 6.27], "axis_of_b_in_HSE06": "0.67 0.73 -0.15"}, {"nucleus": "¹³C", "count": 2, "place_Å": "-1.55 1.48 4.65", "from_the_nearest_atom_with_the_most_spin_Å": 2.87, "neighbours": "4 Si at 1.87 to 1.90 Å", "spin_on_each_atom": {"HSE06": 0.04, "DD-PBE0": 0.041, "r²SCAN": 0.042, "PBEsol": 0.046, "PBEsol on the mesh": 0.046}, "spin_in_its_sphere_in_HSE06": {"s": 0.004, "p": 0.021}, "isotropic_a_MHz": {"HSE06": 7.2, "DD-PBE0": 6.95, "r²SCAN": 8.08, "PBEsol": 6.46, "PBEsol on the mesh": 6.37}, "core's_part_of_a_in_HSE06_MHz": -1.33, "axial_b_MHz": {"HSE06": 1.47, "DD-PBE0": 1.52, "r²SCAN": 1.56, "PBEsol": 1.63, "PBEsol on the mesh": 1.62}, "principal_values_in_HSE06_MHz": [10.1, 5.78, 5.68], "axis_of_b_in_HSE06": "-0.30 0.16 0.94"}, {"nucleus": "¹³C", "count": 3, "place_Å": "4.66 1.48 -0.41", "from_the_nearest_atom_with_the_most_spin_Å": 2.87, "neighbours": "4 Si at 1.87 to 1.89 Å", "spin_on_each_atom": {"HSE06": 0.035, "DD-PBE0": 0.037, "r²SCAN": 0.037, "PBEsol": 0.041, "PBEsol on the mesh": 0.04}, "spin_in_its_sphere_in_HSE06": {"s": 0.003, "p": 0.019}, "isotropic_a_MHz": {"HSE06": 6.27, "DD-PBE0": 6.04, "r²SCAN": 7.0, "PBEsol": 5.59, "PBEsol on the mesh": 5.3}, "core's_part_of_a_in_HSE06_MHz": -1.19, "axial_b_MHz": {"HSE06": 1.32, "DD-PBE0": 1.37, "r²SCAN": 1.4, "PBEsol": 1.47, "PBEsol on the mesh": 1.43}, "principal_values_in_HSE06_MHz": [8.92, 4.99, 4.9], "axis_of_b_in_HSE06": "0.97 0.21 -0.15"}, {"nucleus": "¹³C", "count": 2, "place_Å": "-3.08 2.37 -2.95", "from_the_nearest_atom_with_the_most_spin_Å": 2.87, "neighbours": "4 Si at 1.88 to 1.89 Å", "spin_on_each_atom": {"HSE06": 0.036, "DD-PBE0": 0.038, "r²SCAN": 0.038, "PBEsol": 0.043, "PBEsol on the mesh": 0.041}, "spin_in_its_sphere_in_HSE06": {"s": 0.003, "p": 0.019}, "isotropic_a_MHz": {"HSE06": 5.46, "DD-PBE0": 5.17, "r²SCAN": 6.19, "PBEsol": 4.51, "PBEsol on the mesh": 4.46}, "core's_part_of_a_in_HSE06_MHz": -1.24, "axial_b_MHz": {"HSE06": 1.35, "DD-PBE0": 1.4, "r²SCAN": 1.44, "PBEsol": 1.53, "PBEsol on the mesh": 1.48}, "principal_values_in_HSE06_MHz": [8.16, 4.15, 4.08], "axis_of_b_in_HSE06": "0.66 -0.37 0.65"}], "zero_field_splitting": {"about": "It's for H = D(Sz² − S(S+1)/3) + E(Sx² − Sy²), and has only the electrons' magnetic dipole interaction, in one spin-polarised determinant. That leaves out spin–orbit coupling, which matters beside heavier atoms, or where two spins share one atom or a diatomic. It isn't corrected for spin contamination, which can change it by tens of per cent. A D or an E under about 150 MHz can be wholly the supercell's, and where E is near D/3, D's sign means little. Unless symmetry makes it zero, a small E beside a large D is rough, and is given only as a bound. It missed its check against 8 measured centres in diamond, SiC and h-BN: HSE06's median error in D's size was 42%, with 6 too large, and PBEsol's was 23%.", "D_MHz": {"HSE06": 1307, "DD-PBE0": 1247, "r²SCAN": 1382, "PBEsol": 1147}, "size_of_E_MHz": {"HSE06": 12, "DD-PBE0": 12, "r²SCAN": 11, "PBEsol": 11}, "axis_in_HSE06": "0.00 0.94 0.33"}, "agreement_between_methods": {"about": "Each is against HSE06. The overlap is 1 − Σ|s − s′|/Σ(|s| + |s′|) over all atoms, and is 1 where their spins are the same. The counts and the mean are over the shells above that have a principal value of 5 MHz or more in HSE06, and the mean is of the changes' sizes, in the principal value whose axis lies nearest to that of HSE06's largest.", "DD-PBE0": {"overlap_of_the_atoms'_spins": 0.98, "shells_with_the_same_sign_of_a": "8 of 8", "same_strongest_shell": true, "mean_change_in_the_largest_principal_value_percent": 4}, "r²SCAN": {"overlap_of_the_atoms'_spins": 0.98, "shells_with_the_same_sign_of_a": "8 of 8", "same_strongest_shell": true, "mean_change_in_the_largest_principal_value_percent": 9}, "PBEsol": {"overlap_of_the_atoms'_spins": 0.93, "shells_with_the_same_sign_of_a": "8 of 8", "same_strongest_shell": true, "mean_change_in_the_largest_principal_value_percent": 10}}, "host_crystal": {"space_group": "P6_3mc", "primitive_cell_Å": ["3.0779 0.0000 0.0000", "-1.5390 2.6655 0.0000", "0.0000 0.0000 10.0772"], "supercell_matrix": [[0, 4, 0], [2, -1, -1], [-5, -2, 0]], "nearest_image_Å": 12.3}, "run_times": ["a rough start in PBEsol or PBEsol+U, an HSE06 relaxation, and the couplings in HSE06 and then in the three other methods, and in PBEsol on a mesh, in VASP (160 atoms): 5,245 s on 16 vCPUs (AMD EPYC).", "a rough start in PBEsol or PBEsol+U and an HSE06 relaxation of the other state, in VASP (160 atoms): 2,026 s on 16 vCPUs (AMD EPYC)."]}